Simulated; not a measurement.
{"material": "amorphous Si₅₂H₂₈N₂₀ at 2.289 g/cm³", "family": "covalent amorphous films", "design": {"base": "Si", "second": "N", "second_percent": 20, "third": "H", "third_percent": 28, "fourth": null, "fourth_percent": 0, "packing": 96}, "nominal_atomic_percent": {"H": 28.0, "N": 20.0, "Si": 52.0}, "method": "One cell of this glass, which learned potentials quenched from the melt and DFT then relaxed. One cell's values scatter about the glass's. Springs hindered gas molecules from forming while it was hot, and where there is Si they also hinder any O from bonding to C or H. The density is an input. So fast a quench leaves far more dangling bonds than a real film has, and the composition may really crystallise or unmix. VASP then calculated the cells in r²SCAN+rVV10 at one k-point, without spin. A cell counts as relaxed if no force is over 0.15 eV/Å. A learned potential proposes how the ions follow a strain or a field, and directions in which it slides are pinned. That can leave one cell's modulus a fifth too high. The moduli are Voigt's averages, an upper bound. Neighbours are counted within 0.4 Å of the sum of their covalent radii but not across four-membered rings, and their means are over the atoms other than hydrogen. The mean bond length averages each kind of bond's median, and leaves out bonds to hydrogen. The formation energy is from the elements' crystals and molecules, whose runs had their own cutoff and k-meshes, with no correction. The electrons' responses are plain r²SCAN's. The spectrum is of independent electrons on a finer mesh, with the empty bands raised by HSE06's shift. The index is at 633 nm, from ε∞ in a finite field, with that spectrum's dispersion. A defect's absorption can pull a cell's index below √ε∞.", "check_against_measurements": {"summary": "Against measurements on deposited films, at their measured densities, this method's mean error, and its root-mean-square error in a change, were: Young's modulus 15% high and 31% (9 cases, and 4 with no value); index 31% high and 76% (10 cases, and 7 with no value); dielectric constant κ 4% low and 23% (13 cases, and 1 with no value). Over amorphous materials of all sorts, they were 1% high and 2% for 50 bond lengths, and 1% high and 13% for 53 coordination numbers. The index did no better than predicting no change. No formation energy or thermal conductivity was compared.", "properties": {"Young's modulus": {"bar": "missed, with an error in a change of 31%, against a bar of 22% and 143% for predicting no change", "least_change_taken_as_resolved": "37%"}, "dielectric constant κ": {"bar": "missed, with an error in a change of 23%, against a bar of 15% and 40% for predicting no change", "least_change_taken_as_resolved": "27%"}, "mean bond length": {"bar": "missed, with an error in a change of 2.7% among films, against a bar of 2% and 22% for predicting no change", "least_change_taken_as_resolved": "4%"}, "mean coordination number": {"bar": "missed, with an error in a change of 13% (15% among films), against a bar of 10% and 69% for predicting no change", "least_change_taken_as_resolved": "17%"}}, "failed": {"refractive index": "an error in a change of 76%, against a bar of 3.5% and 18% for predicting no change"}}, "atoms_in_the_cell": {"H": 35, "N": 25, "Si": 65}, "density_g_per_cm3": 2.289, "youngs_modulus_gpa": 105.236, "mean_coordination": 3.722, "mean_bond_length_angstrom": 2.046, "formation_energy_ev_per_atom": -0.248, "pressure_gpa": 3.23, "static_dielectric_constant": 9.923, "refractive_index": 3.044, "bulk_modulus_gpa": 72.174, "shear_modulus_gpa": 41.86, "electronic_dielectric_constant": 7.389, "hse06_gap_between_levels_at_gamma_ev": 1.519, "failures": [], "structure_from_the_learned_potential": {"cubic_cell_side_angstrom": 11.706, "positions_angstrom": {"H": [[2.006, 2.962, 4.258], [11.395, 2.928, 3.948], [5.197, 2.561, 3.823], [5.332, 7.277, 4.146], [6.623, 4.294, 4.731], [3.155, 2.001, 11.091], [9.386, 3.997, 4.181], [1.107, 9.286, 4.169], [4.1, 0.192, 3.807], [8.677, 7.814, 9.322], [2.749, 0.478, 2.129], [5.467, 3.451, 9.101], [8.468, 9.641, 8.082], [10.096, 2.021, 2.966], [6.343, 9.821, 10.55], [5.43, 3.423, 0.316], [8.024, 9.491, 4.791], [4.484, 8.901, 6.971], [4.535, 1.632, 0.845], [10.614, 10.444, 2.463], [7.711, 2.252, 9.945], [1.785, 9.6, 6.554], [8.445, 5.471, 0.996], [10.148, 8.355, 2.533], [3.131, 4.376, 4.819], [9.526, 7.844, 5.337], [10.245, 11.16, 8.293], [7.419, 7.129, 4.388], [6.9, 8.688, 6.676], [3.406, 11.478, 11.476], [0.471, 7.205, 3.557], [1.346, 0.062, 7.109], [0.026, 9.708, 7.528], [10.092, 10.032, 5.29], [3.929, 2.268, 5.387]], "N": [[7.412, 1.827, 4.989], [3.455, 11.415, 8.655], [6.012, 5.857, 0.865], [5.456, 1.458, 7.321], [5.575, 11.045, 1.099], [7.39, 11.458, 3.201], [8.134, 0.418, 7.284], [9.164, 1.665, 2.8], [4.023, 9.34, 2.964], [7.081, 3.39, 2.329], [7.909, 7.759, 0.124], [2.968, 7.819, 5.053], [9.164, 8.207, 2.725], [3.69, 6.656, 2.336], [6.626, 8.98, 2.543], [5.621, 10.204, 5.079], [4.877, 8.451, 0.424], [3.258, 6.299, 11.615], [6.037, 10.62, 8.086], [5.543, 0.761, 10.225], [7.539, 3.156, 7.365], [8.088, 11.373, 9.98], [3.974, 4.89, 4.551], [7.495, 1.185, 0.598], [8.362, 10.289, 0.88]], "Si": [[7.231, 11.432, 1.484], [11.705, 5.475, 9.72], [0.692, 2.636, 1.426], [9.901, 5.371, 1.281], [4.078, 10.51, 4.298], [0.748, 5.715, 6.285], [0.269, 8.603, 8.483], [4.646, 5.122, 6.186], [9.192, 8.153, 10.679], [10.353, 11.493, 5.136], [10.992, 6.887, 11.529], [8.252, 4.987, 9.879], [10.272, 3.217, 0.551], [6.593, 3.01, 3.985], [2.882, 6.739, 6.434], [0.615, 3.464, 6.821], [10.98, 6.666, 7.829], [10.17, 3.769, 10.048], [3.21, 9.877, 9.469], [1.822, 2.642, 11.124], [2.016, 0.627, 8.324], [0.903, 0.134, 4.703], [6.931, 9.987, 3.964], [7.052, 6.388, 11.269], [8.028, 8.727, 1.555], [2.087, 4.364, 9.618], [2.492, 7.91, 8.41], [2.133, 6.517, 1.221], [5.077, 0.282, 8.579], [5.742, 9.599, 6.701], [4.702, 0.419, 0.046], [9.885, 5.274, 3.595], [4.391, 2.752, 6.716], [0.443, 1.26, 9.868], [5.146, 8.985, 10.46], [1.581, 4.567, 2.391], [8.313, 2.415, 1.52], [1.301, 0.547, 2.461], [7.089, 1.644, 6.699], [8.766, 5.952, 7.782], [11.254, 11.263, 11.14], [5.196, 9.504, 1.714], [0.757, 2.383, 4.843], [5.574, 6.944, 9.439], [6.427, 6.177, 7.395], [9.111, 10.442, 11.028], [3.37, 6.252, 9.879], [10.759, 2.445, 8.217], [8.868, 7.244, 4.146], [2.495, 2.846, 7.924], [4.006, 7.753, 3.706], [9.08, 3.797, 6.879], [9.886, 0.499, 7.29], [6.65, 4.121, 8.499], [8.47, 0.771, 4.064], [0.842, 8.406, 0.737], [4.605, 6.83, 0.812], [1.049, 9.6, 10.432], [7.722, 10.866, 8.379], [3.878, 4.859, 2.842], [0.09, 10.524, 1.568], [2.202, 9.488, 5.159], [7.231, 1.035, 10.598], [5.782, 4.237, 1.499], [0.367, 5.777, 4.01]]}}, "structure_relaxed_by_dft": {"cubic_cell_side_angstrom": 11.706, "positions_angstrom": {"H": [[1.999, 3.005, 4.242], [11.397, 2.936, 3.89], [5.19, 2.557, 3.842], [5.371, 7.268, 4.133], [6.616, 4.32, 4.718], [3.196, 2.151, 11.274], [9.422, 4.005, 4.17], [1.021, 9.233, 4.392], [4.063, 0.173, 3.756], [8.726, 7.819, 9.328], [2.74, 0.542, 2.078], [5.377, 3.473, 9.033], [8.466, 9.599, 8.028], [10.158, 1.9, 2.893], [6.352, 9.814, 10.527], [5.42, 3.405, 0.269], [8.016, 9.493, 4.824], [4.393, 8.98, 6.972], [4.601, 1.642, 0.821], [10.631, 10.418, 2.51], [7.736, 2.245, 9.916], [2.002, 9.66, 6.639], [8.417, 5.521, 1.065], [10.155, 8.387, 2.531], [3.043, 4.551, 4.824], [9.478, 7.853, 5.347], [10.278, 11.134, 8.268], [7.416, 7.08, 4.342], [6.802, 8.617, 6.664], [3.389, 11.517, 11.473], [0.461, 7.237, 3.554], [1.283, 0.085, 7.194], [0.099, 9.745, 7.461], [10.112, 10.048, 5.276], [3.871, 2.192, 5.398]], "N": [[7.42, 1.838, 4.985], [3.455, 11.405, 8.641], [6.009, 5.833, 0.857], [5.457, 1.427, 7.299], [5.578, 11.033, 1.093], [7.395, 11.461, 3.205], [8.15, 0.411, 7.281], [9.175, 1.682, 2.808], [4.013, 9.311, 2.949], [7.06, 3.357, 2.308], [7.894, 7.769, 0.112], [2.996, 7.777, 5.072], [9.172, 8.215, 2.719], [3.702, 6.635, 2.334], [6.633, 8.986, 2.537], [5.594, 10.193, 5.053], [4.884, 8.439, 0.41], [3.245, 6.302, 11.614], [6.042, 10.608, 8.059], [5.557, 0.736, 10.212], [7.519, 3.147, 7.375], [8.083, 11.338, 9.963], [3.974, 4.886, 4.547], [7.513, 1.177, 0.576], [8.368, 10.291, 0.873]], "Si": [[7.236, 11.43, 1.486], [11.684, 5.499, 9.724], [0.655, 2.665, 1.465], [9.877, 5.381, 1.28], [4.049, 10.494, 4.263], [0.735, 5.721, 6.33], [0.281, 8.638, 8.434], [4.676, 5.064, 6.169], [9.199, 8.161, 10.689], [10.386, 11.511, 5.122], [10.988, 6.891, 11.549], [8.225, 4.952, 9.892], [10.262, 3.237, 0.535], [6.589, 3.015, 3.985], [2.904, 6.686, 6.461], [0.597, 3.461, 6.796], [10.941, 6.706, 7.836], [10.174, 3.769, 10.025], [3.209, 9.864, 9.47], [1.83, 2.713, 11.199], [2.015, 0.648, 8.361], [0.956, 0.161, 4.736], [6.933, 9.985, 3.964], [7.051, 6.379, 11.262], [8.032, 8.732, 1.551], [2.06, 4.377, 9.626], [2.498, 7.903, 8.401], [2.134, 6.529, 1.226], [5.081, 0.264, 8.569], [5.693, 9.596, 6.681], [4.717, 0.409, 0.032], [9.924, 5.278, 3.589], [4.38, 2.701, 6.698], [0.483, 1.297, 9.95], [5.155, 8.979, 10.45], [1.559, 4.584, 2.411], [8.325, 2.406, 1.513], [1.304, 0.552, 2.47], [7.098, 1.633, 6.696], [8.744, 5.917, 7.783], [11.263, 11.264, 11.155], [5.194, 9.486, 1.708], [0.746, 2.405, 4.812], [5.566, 6.926, 9.435], [6.406, 6.175, 7.38], [9.126, 10.452, 11.027], [3.354, 6.251, 9.878], [10.812, 2.403, 8.227], [8.873, 7.24, 4.132], [2.489, 2.871, 7.921], [4.034, 7.726, 3.714], [9.08, 3.757, 6.898], [9.909, 0.491, 7.28], [6.609, 4.122, 8.495], [8.49, 0.774, 4.073], [0.85, 8.425, 0.734], [4.607, 6.819, 0.8], [1.029, 9.612, 10.413], [7.732, 10.833, 8.349], [3.868, 4.832, 2.84], [0.083, 10.519, 1.58], [2.245, 9.44, 5.213], [7.247, 1.023, 10.573], [5.768, 4.205, 1.466], [0.391, 5.817, 4.045]]}}, "run_times": ["melt and quenches on learned NEPs in LAMMPS, and an anneal on PET-MAD-S 1.6, 6 runs (125 atoms): 6,301 to 6,660 s each on 4 vCPUs (AMD EPYC).", "r²SCAN+rVV10 relaxation in VASP, 6 runs (125 atoms): 555 to 1,931 s each on 16 vCPUs (AMD EPYC).", "r²SCAN response to a field in VASP, 3 runs (125 atoms): 1,398 to 2,364 s each on 16 vCPUs (AMD EPYC).", "r²SCAN+rVV10 force constants in VASP, 3 runs (125 atoms): 870 to 1,096 s each on 16 vCPUs (AMD EPYC).", "r²SCAN+rVV10 elastic constants in VASP, 6 runs (125 atoms): 868 to 1,870 s each on 16 vCPUs (AMD EPYC, Intel Xeon).", "HSE06 levels in VASP, 4 runs (125 atoms): 96 to 152 s each on 16 vCPUs (AMD EPYC, Intel Xeon).", "r²SCAN optical spectrum in VASP, 4 runs (125 atoms): 371 to 489 s each on 16 vCPUs (AMD EPYC, Intel Xeon).", "r²SCAN response to a field in VASP, with no result: 135 s on 16 vCPUs (AMD EPYC)."]}